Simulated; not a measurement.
{"formula": "SrGeV2O8", "space_group": "C2/m", "property": "band gap", "method": {"name": "HSE06, without phonons or spin–orbit coupling, but for the values that name the coupling", "program": "dft"}, "notes": ["HSE06's band edges were sought on its k-mesh, at points where the ground state's bands lie at or near their edges, and where its own levels pointed to a narrower gap. So a place that symmetry doesn't fix is usually taken from those bands, and is only rough.", "Coordinates of k are in the reciprocal axes of the conventional cell."], "caution": "The crystal's structure or ground state is in some doubt; see the notes after the results.", "values": {"band_gap_eV": 4.61, "gap_type": "indirect", "valence_top_at": "zone-boundary point k = (0, 0, 0.5)", "conduction_bottom_at": "near k = (0.01, 0.65, 0.03)", "least_direct_gap_eV": 4.98, "least_direct_gap_at": "zone-boundary point k = (0, 0, 0.5)", "band_gap_with_spin_orbit_eV": 4.61}, "structure": {"cell": {"a": 8.369, "b": 5.515, "c": 7.156, "beta": 92.83}, "sites": [["Sr", "2a", 0, 0, 0], ["Ge", "2c", 0, 0, 0.5], ["V", "4i", 0.3696, 0, 0.7102], ["O", "4i", 0.2214, 0, 0.5422], ["O", "4i", 0.3025, 0, 0.9228], ["O", "8j", 0.0162, 0.2351, 0.3101]], "relaxed_in": "r²SCAN", "starting_structure": "a calculated one, made by putting other elements into a structure from the Materials Project or the Crystallography Open Database and relaxing it with the learned potential PET-OMat"}, "ground_state": {"method": "r²SCAN", "program": "dft", "energy_above_hull_meV_per_atom": 5, "band_gap_eV": 3.43, "magnetic_order": "none"}, "notes_on_the_results": {"notes": ["Spin–orbit coupling doesn't change the gap in r²SCAN on this structure, and so is taken not to change HSE06's.", "The remaining notes are on the crystal's structure and ground state.", "The crystal lies 5 meV per atom above another structure of this formula, one built by analogy with a form of SrGeP₂O₈, in space group C2/c."], "on_the_method": {"known_error": "In our tests on 35 oxides of early transition metals to which it gave over 4 eV, HSE06's gap was always wider than the measured one, mostly an edge of absorption, by 1.0 eV on average."}}, "run_times": {"this_property": ["HSE06 single point with band energies (12 atoms, 36 k-points, bands at 5 k-points): 10 s on 16 vCPUs (AMD EPYC).", "r²SCAN+SOC single point with band energies (12 atoms, 64 k-points, with a search for the band edges over many further k-points): 12 s on 16 vCPUs (AMD EPYC).", "Together these used 5.9 vCPU-minutes.", "Of these, the runs added for a study of the band edges with spin–orbit coupling (methods run: r²SCAN+SOC) used 3.2 vCPU-minutes.", "A calculation may also rest on runs that weren't added for it."]}}